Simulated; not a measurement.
{"material": "amorphous SiO₂/largely crystalline HfO₂ with an oxide layer of 75% In and 25% Sr", "family": "dipole layers between amorphous silica and largely crystalline hafnia", "design": {"dopant": "In", "codopant": "Sr", "share": 25}, "added_cations_1e14_per_cm2": {"In": 5.44, "Sr": 1.81}, "method": "Learned potentials made this structure. NEP89 quenched the two films, and PET-MAD relaxed them, and then, with every mass set to 25 u, melted the middle of the stack at 5000 K, held it at 3200 K for 4.5 ps, cooled it to 1400 K in 9 ps and then to 100 K, and relaxed it. r²SCAN at 500 eV (PAW, Γ point, dipole correction) then relaxed it for up to 12 steps, towards 0.12 eV/Å. Atoms tagged 0 stayed where the potentials put them, and those tagged 2 moved as one body. The undoped stacks' and crystalline oxides' values were calculated beforehand in the DFT code, with the same PAW files. A threshold shift is the vacuum step of a blank, which is the same stack with a layer of HfO₂, less this stack's.", "check_against_measurements": "This method missed its check: for six elements, differences between mean shifts were 0.32 V off, where 0.25 was allowed and predicting no change gives 0.44. That supports a large change's direction, and not its size. The other quantities are unchecked. No measured shift was compared for In. Measured with Sr alone, in other stacks: the most negative of five caps of unknown dose (Kirsch et al., Applied Physics Letters, 2008), whose shifts were 0.25 to 0.6 V in size (Sivasubramani et al., VLSI Symposium 2007).", "limits": "There is no silicon channel, gate metal or fixed charge, and the layer was put at the interface by hand. The potentials have no explicit long-range electrostatics. PET-MAD's energies favour large dipoles more than r²SCAN's do, so it probably exaggerates differences between layers. The slab's free faces can set its gap. The melt's height is fixed by an assumed volume for each oxide, which the added thickness mostly repeats.", "note": "This is one small glass. Its step scatters from glass to glass by 0.6 to 1.2 V, depending on the layer, so only the mean of many is a prediction. A state's shares are as the DFT code divides it among the atoms, and another division would give other shares.", "zero_of_the_shifts": "The blank only adds HfO₂ to HfO₂, which should shift nothing, yet its vacuum step lies 0.26 ± 0.05 V from that of the stack with no layer, for an unknown cause. So the zero of these shifts is unsure by about that much, and those from the blank were mostly more negative than the measured ones.", "threshold_shift_of_all_cells_V": {"mean": -0.549, "standard_error": 0.076, "cells": 127, "mean_from_the_stack_with_no_layer": -0.278}, "r2SCAN": {"vacuum_step_hafnia_less_silica_eV": -1.118, "slab_gap_eV": 2.648, "highest_filled_state_shares": {"Si": 0.02, "O": 0.96, "Hf": 0.0, "In": 0.01, "Sr": 0.0}, "lowest_empty_state_shares": {"Si": 0.02, "O": 0.54, "Hf": 0.04, "In": 0.38, "Sr": 0.02}, "threshold_shift_V": -0.723, "largest_force_left_eV_per_angstrom": 0.245, "dopants": {"In": {"effective_coordination_number": 4.85, "oxygen_bond_angstrom": 2.166, "share_of_its_oxygens_on_Si": 0.33, "share_of_its_oxygens_on_Hf": 0.57}, "Sr": {"effective_coordination_number": 5.84, "oxygen_bond_angstrom": 2.545, "share_of_its_oxygens_on_Si": 0.31, "share_of_its_oxygens_on_Hf": 0.54}}, "Si_O_Si_bridges": 45, "oxygens_on_one_Si": 7, "O_O_bonds": 0}, "structure_from_the_learned_potentials": {"cell_angstrom": [10.5, 10.5, 29.0], "elements": "Si O O O O Si Si O O O Si O Si O O Si Si O Si Si O O O O O O O Si O O Si O O O O O O O Si O Si Si O O Si O Si O O O O Si O O O O Si O O O Si O O Si O O Si O O Si Si Si O O O O Hf O O Hf Hf O O O O O Hf O O O O O Hf O O O Hf O O O O O O Hf O O Hf Hf Hf O O O O O Hf O O Hf Hf Hf O O Hf O O Hf O O O O Hf Hf O O Hf O Hf O Hf Hf O Hf Hf O O In O O In O O O In O In Sr In O O O O Sr In", "tags": "1111101001001000110101010100110100111100100110101001001000011110010110111121112112111211121211222122111121221212211111122222212121221122221222221111111111111111111", "positions_angstrom": [[7.817, 3.758, 12.393], [7.255, 8.038, 12.048], [2.295, 8.229, 11.707], [10.47, 9.479, 11.765], [6.416, 3.008, 12.654], [1.683, 9.349, 5.884], [9.075, 7.177, 9.467], [3.358, 4.165, 8.479], [4.925, 0.256, 5.641], [8.88, 8.81, 9.723], [9.61, 0.079, 6.068], [5.833, 0.377, 8.108], [3.12, 1.744, 11.469], [0.012, 7.313, 8.76], [5.95, 8.423, 5.312], [5.747, 9.278, 8.378], [8.102, 1.961, 10.025], [3.01, 5.654, 12.225], [7.364, 8.308, 6.156], [6.085, 1.235, 12.167], [2.105, 6.207, 7.727], [0.555, 4.878, 12.697], [8.967, 1.576, 5.89], [8.802, 3.472, 13.711], [4.511, 8.769, 7.433], [5.706, 8.729, 9.871], [7.072, 8.589, 7.739], [4.584, 9.181, 5.838], [9.22, 0.846, 10.368], [2.248, 0.441, 11.88], [1.116, 0.447, 8.189], [4.475, 1.795, 12.326], [8.209, 4.13, 6.58], [3.106, 8.949, 5.161], [0.931, 10.195, 9.603], [1.565, 4.954, 10.149], [6.681, 1.436, 10.602], [3.831, 6.286, 15.475], [8.014, 2.541, 6.812], [8.266, 6.064, 8.48], [9.939, 9.919, 10.292], [0.682, 6.831, 7.355], [0.907, 7.991, 6.277], [1.366, 9.442, 13.894], [5.864, 8.684, 11.499], [1.533, 2.036, 8.174], [0.24, 9.971, 14.971], [8.243, 2.182, 8.384], [2.385, 3.136, 11.972], [2.145, 10.183, 7.196], [6.48, 2.259, 6.404], [1.512, 9.542, 12.264], [10.131, 0.107, 7.625], [10.202, 5.732, 6.699], [7.132, 0.729, 13.31], [7.892, 6.78, 5.987], [8.597, 5.654, 6.931], [3.987, 2.076, 7.214], [8.492, 9.428, 5.748], [9.111, 6.568, 10.955], [1.76, 4.634, 11.737], [3.535, 6.599, 9.879], [8.46, 3.277, 10.952], [5.31, 1.259, 6.845], [0.48, 10.253, 5.19], [3.406, 1.89, 9.869], [3.064, 2.584, 8.412], [5.443, 8.288, 18.307], [4.791, 7.558, 12.018], [2.675, 5.5, 9.047], [3.387, 7.064, 11.444], [8.187, 6.728, 12.294], [0.304, 0.225, 20.121], [5.146, 5.785, 18.017], [1.966, 9.328, 22.026], [9.026, 8.168, 17.896], [7.28, 9.391, 18.273], [1.984, 0.429, 18.01], [8.964, 9.328, 22.024], [3.668, 9.395, 18.438], [1.931, 6.899, 19.777], [3.716, 9.002, 23.838], [7.234, 2.132, 16.087], [6.879, 8.864, 16.353], [10.481, 2.711, 19.304], [1.962, 1.356, 21.824], [0.391, 4.396, 18.196], [0.317, 5.426, 20.151], [3.746, 5.473, 20.22], [5.465, 4.077, 22.024], [7.307, 2.66, 19.462], [8.966, 4.08, 22.028], [5.543, 6.848, 19.785], [3.774, 8.77, 16.461], [3.715, 1.309, 23.778], [0.214, 6.561, 23.789], [3.717, 10.441, 22.308], [7.351, 5.323, 12.34], [7.215, 6.56, 23.784], [1.966, 4.08, 22.023], [5.136, 2.98, 17.949], [0.12, 7.976, 19.893], [3.652, 0.255, 20.087], [5.514, 1.68, 19.662], [0.218, 3.75, 23.837], [7.171, 5.533, 20.159], [5.465, 7.856, 23.414], [0.214, 10.443, 22.309], [5.346, 7.249, 16.443], [7.214, 3.75, 23.839], [8.963, 0.222, 18.181], [0.214, 9.004, 23.837], [8.963, 1.356, 21.827], [3.737, 2.791, 20.038], [3.732, 4.281, 18.597], [7.334, 8.001, 19.786], [2.16, 3.049, 18.086], [8.879, 1.505, 19.738], [8.946, 6.713, 19.645], [8.964, 7.856, 23.415], [8.966, 6.607, 21.83], [3.716, 6.56, 23.786], [5.464, 2.604, 23.414], [5.463, 1.355, 21.828], [0.215, 1.31, 23.781], [1.994, 1.611, 19.672], [7.213, 9.001, 23.839], [1.923, 8.266, 18.231], [5.463, 6.603, 21.831], [0.243, 1.122, 15.075], [8.965, 2.605, 23.413], [1.964, 7.857, 23.418], [9.179, 5.386, 18.128], [7.014, 6.268, 15.915], [0.215, 5.195, 22.315], [5.466, 9.326, 22.022], [3.716, 5.194, 22.313], [7.216, 1.309, 23.785], [0.17, 9.418, 18.405], [7.216, 5.192, 22.312], [1.964, 6.607, 21.833], [1.965, 2.605, 23.41], [7.216, 10.443, 22.311], [3.715, 3.751, 23.838], [0.337, 3.754, 16.218], [1.725, 2.063, 16.225], [5.413, 0.328, 18.051], [8.979, 6.777, 13.704], [5.31, 1.551, 16.323], [0.682, 9.277, 16.35], [0.199, 6.626, 15.739], [3.691, 7.992, 19.974], [8.485, 1.398, 14.62], [7.126, 0.195, 20.133], [2.104, 7.439, 16.077], [7.176, 4.279, 17.462], [10.16, 5.006, 14.506], [9.172, 9.683, 14.728], [5.476, 10.135, 11.978], [3.623, 2.283, 15.412], [2.078, 5.612, 18.147], [4.443, 4.105, 13.716], [8.61, 7.732, 15.633]]}, "structure_after_r2SCAN": {"cell_angstrom": [10.5, 10.5, 29.0], "elements": "Si O O O O Si Si O O O Si O Si O O Si Si O Si Si O O O O O O O Si O O Si O O O O O O O Si O Si Si O O Si O Si O O O O Si O O O O Si O O O Si O O Si O O Si O O Si Si Si O O O O Hf O O Hf Hf O O O O O Hf O O O O O Hf O O O Hf O O O O O O Hf O O Hf Hf Hf O O O O O Hf O O Hf Hf Hf O O Hf O O Hf O O O O Hf Hf O O Hf O Hf O Hf Hf O Hf Hf O O In O O In O O O In O In Sr In O O O O Sr In", "tags": "1111101001001000110101010100110100111100100110101001001000011110010110111121112112111211121211222122111121221212211111122222212121221122221222221111111111111111111", "positions_angstrom": [[7.841, 3.781, 12.305], [7.273, 8.033, 12.014], [2.347, 8.267, 11.459], [10.494, 9.445, 11.705], [6.427, 3.046, 12.526], [1.683, 9.349, 5.884], [9.066, 7.189, 9.432], [3.358, 4.165, 8.479], [4.925, 0.256, 5.641], [8.861, 8.823, 9.692], [9.61, 0.079, 6.068], [5.833, 0.377, 8.108], [3.123, 1.779, 11.413], [0.012, 7.313, 8.76], [5.95, 8.423, 5.312], [5.747, 9.278, 8.378], [8.136, 1.944, 10.023], [2.95, 5.71, 12.176], [7.364, 8.308, 6.156], [6.038, 1.278, 12.268], [2.105, 6.207, 7.727], [0.474, 4.842, 12.54], [8.967, 1.576, 5.89], [8.827, 3.452, 13.588], [4.511, 8.769, 7.433], [5.687, 8.791, 9.893], [7.072, 8.589, 7.739], [4.584, 9.181, 5.838], [9.302, 0.867, 10.344], [2.242, 0.477, 11.768], [1.116, 0.447, 8.189], [4.458, 1.796, 12.279], [8.209, 4.13, 6.58], [3.106, 8.949, 5.161], [0.951, 10.151, 9.574], [1.53, 4.999, 10.094], [6.809, 1.329, 10.745], [4.026, 6.358, 15.126], [8.014, 2.541, 6.812], [8.266, 6.064, 8.48], [9.95, 9.905, 10.249], [0.682, 6.831, 7.355], [0.907, 7.991, 6.277], [1.527, 9.396, 13.709], [5.882, 8.698, 11.513], [1.533, 2.036, 8.174], [0.407, 10.084, 14.696], [8.243, 2.182, 8.384], [2.401, 3.176, 11.875], [2.145, 10.183, 7.196], [6.48, 2.259, 6.404], [1.57, 9.54, 12.087], [10.131, 0.107, 7.625], [10.202, 5.732, 6.699], [6.688, 1.003, 13.82], [7.892, 6.78, 5.987], [8.597, 5.654, 6.931], [3.987, 2.076, 7.214], [8.492, 9.428, 5.748], [9.12, 6.558, 10.898], [1.74, 4.653, 11.667], [3.628, 6.541, 9.839], [8.472, 3.312, 10.863], [5.31, 1.259, 6.845], [0.48, 10.253, 5.19], [3.461, 1.876, 9.829], [3.064, 2.584, 8.412], [5.639, 8.407, 17.916], [4.798, 7.562, 12.002], [2.675, 5.5, 9.047], [3.417, 7.07, 11.367], [8.219, 6.735, 12.229], [0.513, 0.366, 19.746], [5.33, 5.908, 17.635], [2.163, 9.461, 21.627], [9.2, 8.278, 17.572], [7.448, 9.537, 17.93], [2.187, 0.577, 17.611], [9.161, 9.461, 21.626], [3.881, 9.53, 18.051], [2.148, 7.024, 19.39], [3.913, 9.135, 23.44], [7.606, 2.233, 16.108], [7.085, 8.988, 15.99], [10.671, 2.841, 18.947], [2.158, 1.489, 21.426], [0.592, 4.528, 17.849], [0.527, 5.549, 19.758], [3.94, 5.601, 19.822], [5.662, 4.21, 21.626], [7.486, 2.802, 19.167], [9.163, 4.213, 21.629], [5.727, 6.976, 19.396], [3.93, 8.856, 16.081], [3.912, 1.442, 23.38], [0.411, 6.694, 23.39], [3.914, 10.574, 21.909], [7.364, 5.345, 12.311], [7.412, 6.693, 23.385], [2.163, 4.213, 21.624], [5.333, 3.078, 17.56], [0.315, 8.091, 19.55], [3.85, 0.387, 19.684], [5.696, 1.808, 19.24], [0.415, 3.883, 23.439], [7.369, 5.66, 19.748], [5.662, 7.989, 23.016], [0.411, 10.576, 21.91], [5.541, 7.351, 16.074], [7.411, 3.884, 23.441], [9.164, 0.327, 17.829], [0.411, 9.137, 23.439], [9.16, 1.49, 21.429], [3.937, 2.924, 19.666], [3.944, 4.383, 18.202], [7.512, 8.136, 19.429], [2.346, 3.19, 17.738], [9.061, 1.652, 19.349], [9.133, 6.844, 19.263], [9.161, 7.99, 23.016], [9.163, 6.741, 21.432], [3.913, 6.693, 23.388], [5.661, 2.738, 23.015], [5.66, 1.488, 21.429], [0.412, 1.443, 23.382], [2.192, 1.747, 19.296], [7.41, 9.134, 23.44], [2.118, 8.422, 17.895], [5.66, 6.736, 21.432], [0.503, 1.216, 14.75], [9.162, 2.738, 23.015], [2.161, 7.99, 23.019], [9.39, 5.527, 17.737], [7.194, 6.36, 15.6], [0.412, 5.328, 21.916], [5.663, 9.46, 21.624], [3.913, 5.327, 21.914], [7.413, 1.442, 23.386], [0.349, 9.54, 18.097], [7.412, 5.325, 21.914], [2.161, 6.741, 21.435], [2.162, 2.738, 23.012], [7.413, 10.576, 21.912], [3.912, 3.884, 23.439], [0.521, 3.802, 15.907], [1.99, 2.139, 15.898], [5.611, 0.435, 17.624], [9.104, 6.82, 13.562], [5.668, 1.581, 15.788], [0.763, 9.364, 16.073], [0.394, 6.72, 15.483], [3.901, 8.13, 19.592], [8.642, 1.457, 14.557], [7.304, 0.321, 19.725], [2.28, 7.536, 15.755], [7.366, 4.404, 17.204], [10.227, 5.056, 14.385], [9.325, 9.873, 14.397], [5.598, 10.124, 12.112], [3.882, 2.455, 15.136], [2.283, 5.753, 17.743], [4.558, 4.345, 13.616], [8.821, 7.845, 15.411]]}, "run_times": ["melt and quench of 2 cells with the learned potential PET-MAD, 64 runs (163 atoms): 2,027 to 4,912 s each on 4 vCPUs (AMD EPYC, Intel Xeon).", "r²SCAN relaxation, 127 runs (163 atoms): 136 to 1,043 s each on 16 vCPUs (AMD EPYC, Intel Xeon).", "HSE06 single point, 4 runs (163 atoms): 420 to 833 s each on 16 vCPUs (AMD EPYC, Intel Xeon)."]}